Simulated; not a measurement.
{"property": "capture of carriers at a defect's level", "host": "zinc-blende GaP", "formula": "GaP", "space_group": "F-43m", "defect": "Si on a site of P", "symbol": "Si_P", "level": "(0/-1)", "series": ["Capture at the levels of Si_P in zinc-blende GaP", "Capture at the (0/-1) level of Si_P in zinc-blende GaP, alone and with a neighbouring defect", "Capture at the (0/-1) level of defects on a site of P in zinc-blende GaP", "Capture at the (0/-1) level of Si on an anion's site, in several hosts"], "method": "Every value is calculated by DFT, and not measured, in our plane-wave PAW DFT code. Each is under its method's name: the screened hybrid HSE06; DD-r²SCAN, which is r²SCAN with a share of 1/ε∞ = 0.107 of unscreened exact exchange; the middle-range hybrid HISS; or plain r²SCAN, whose gap is too narrow. The cell has 216 sites, on r²SCAN's lattice, with one mean-value k-point and smooth cutoffs centred on 300 eV (HSE06 and HISS) and 360 eV (DD-r²SCAN and r²SCAN). Each charge's start came from a search of many sites, shapes and spins in r²SCAN and HSE06, on an earlier build. HSE06 relaxed those starts. To find two states that a downhill path joins, one charge's structure is then given the other charge and relaxed. Each method relaxed both states at those spins, and followed each along the line through the minima, with closed shells kept unpolarised. Lower electronic states were searched for at both minima's structures, and not at the other points. The points take a looser SCF tolerance than the default, which moved a test's energy by under 0.2 meV. Where the carrier leaves its orbital on the defect, the difference of the two curves is extended as a straight line. Levels have Kumagai and Oba's correction (Phys. Rev. B 89, 195205), and count from that method's own band edges. The ions beyond the cell are added, as a second vibration that a point charge displaces, to the relaxation energies, Huang–Rhys factors, light, barriers and cross-sections. Cross-sections follow Alkauskas, Yan and Van de Walle (Phys. Rev. B 90, 075202), on each method's anharmonic curves. All take HSE06's electron–phonon coupling with the bands within 26 meV of the edge, uncorrected for the cell's charge, and a point charge's Sommerfeld factor at HSE06's harmonic mean mass. That analysis is by our own code. There is no spin–orbit coupling, dispersion term, vibrational entropy or narrowing of the gap by vibrations.", "lab_check": {"result": "This kind missed most of the marks that were set before it was compared with measurements. Only its levels passed. The figures are HSE06's, mostly for Si, Ge and GaN, and no gate oxide or silicon nitride was checked.", "levels": "Passed in HSE06 and DD-r²SCAN, and missed in the other two. 55 of 57 were found, and missed by 0.13 eV on average (10% of the gap), and by up to 0.67. DD-r²SCAN's missed by 0.13, HISS's by 0.18 and r²SCAN's by 0.28. Differences within a host missed by 0.14 eV, which is 90% of their mean size, though those over 0.2 eV had the right sign in 93% of pairs. The only three in oxides (Ga₂O₃ and ZnO) were all about 0.4 eV too shallow (34 to 71% of their depth). HSE06's gaps of GaN and AlN are 8% too narrow, and the other hybrids' 5 to 16% too wide. Oxides' gaps may be further off.", "relaxation_energies": "Missed. 20 were too large by 0.17 eV on average (53% of the measured mean), as an offset and not a factor, and the other hybrids' were larger still. In GaN about 0.07 eV of that comes from how the measured ones are defined. Changes within a host were good to 28%, and those over 0.1 eV had the right sign in 96% of pairs. Ten phonon energies were 37% too low, largely as they leave out the ions beyond the cell.", "light": "Missed. All 16 energies were too low, by 0.45 eV on average (17%; DD-r²SCAN's missed by 12% and HISS's by 11%) and by up to 1.3 in ZnO, though changes over 0.2 eV within a host all had the right sign. Ten widths in GaN were within 11% on average, but their order was unreliable.", "cross_sections": "Missed badly. 30 of 44 got a value. The 16 that release under three times their relaxation energy were off by a median factor of 10, and by up to 10⁵. The other 14 were off by a median factor of about 6,000, and by up to 10¹⁰ or more, nearly all too low, as were all 7 at attractive centres.", "barriers": "Missed. The cross-sections' own had a value for only 11, which missed by 0.02 eV on average, or as much as their size. Of the 16 classical barriers on the curves, 8 were under 0.1 eV, and the rest were 0.12 to 2.3 eV. So a high barrier or a small cross-section here doesn't show that the real capture is slow."}, "known_error": "A random sample, of 69 levels of 25 defects, was repeated in HSE06 in a cell about twice as large, at one k-point. In gaps over 2 eV the levels moved by 0.3% of the gap on average, the relaxation energies by 1.5% of their mean and the barriers by 5% of theirs. In narrower gaps those were 1.3%, 7% and 27%, the last mostly in a few cases. Cross-sections typically moved under twofold, but at worst by over 10⁵ (in Ge). By the later, fuller set of those repeats, about one in nine distances between the minima, and one in seven Huang–Rhys factors, moved by 10% or more. Searching 26 crossings in all coordinates changed their barriers by about 20% of their mean, and lowered 5 by over 0.1 eV. In a small cell, VASP's HSE06 repeated 172 sums of the two relaxation energies to 0.3% of their mean in the wider gaps, and to 0.5% in the narrower. In one more it ended in another electronic state, and was 55% higher. A barrier that rests on an extended curve is rough. Searching 61 defects again, with three times the random moves, found a lower state at 7 of their 183 stable charges (4%).", "definitions": "Q is the mass-weighted distance along the straight line from the higher charge's minimum (x = 0) to the lower's (x = 1). A charge's relaxation energy is its energy at the other's structure above its own minimum. Its phonon energy is from the cell's curvature along Q about that minimum, and its Huang–Rhys factor counts the phonons in its relaxation. A barrier on the curves is the least classical energy at which the two states meet, with the carrier at its band's edge. Tunnelling or a crossing off the line can make a real activation energy far lower, and a repulsive centre's field adds to it. Marcus's is (released − λ)²/4λ, for the mean relaxation energy λ, where the two are within twofold. A capture is inverted if it releases more than the final charge's relaxation energy. Light's energies are vertical ones, between the level and that band's edge. They're given where they lie in the gap and both charges keep the carrier on the defect, and don't show that it glows. A width is at half height, for a Gaussian. It takes one vibration along the line for all those in the cell, and so is narrower than they would give wherever soft and stiff ones both take part. A cross-section is for direct capture by many phonons alone, into one final structure, and is the coefficient over √(3kT/m), with the density-of-states mass. It leaves out capture through excited or hydrogen-like states, other vibrations, Auger capture and light, so a real one can be far larger. The carrier is taken to be in its band, though many oxides trap holes by themselves. A host's atom between the sites, with an empty site beside it, has sometimes just swung aside by about 1 Å, with its bonds whole. A small v is a vacancy.", "notes_with_values_in_HSE06_unless_they_name_another_method": ["Some of these results are doubtful; see the notes after them."], "band_gap_eV": {"HSE06": 2.26, "DD-r²SCAN": 2.35, "HISS": 2.54, "r²SCAN": 1.85}, "level_above_valence_band_eV": {"HSE06": 0.19, "DD-r²SCAN": 0.25, "HISS": 0.28}, "distance_between_the_minima_u½Å": {"HSE06": 1.3, "DD-r²SCAN": 1.05, "HISS": 1.71}, "longest_move_of_an_atom_Å": {"HSE06": 0.07, "DD-r²SCAN": 0.05, "HISS": 0.12}, "part_of_each_relaxation_energy_from_ions_beyond_the_cell_eV": 0.02, "states": [{"charge": 0, "net_spin_μB": 1, "structure_in_HSE06": "One Si lies on a 4-fold site of P, with 4 Ga at 2.36 to 2.46 Å.", "relaxation_is_a_rough_one_from_an_extended_curve_in": "HSE06, DD-r²SCAN and HISS", "relaxation_energy_eV": {"HSE06": 0.1, "DD-r²SCAN": 0.07, "HISS": 0.2}, "phonon_energy_meV": {"HSE06": 18, "DD-r²SCAN": 18, "HISS": 21}, "Huang_Rhys_factor": {"HSE06": 4.8, "DD-r²SCAN": 3.0, "HISS": 8.8}}, {"charge": -1, "net_spin_μB": 0, "structure_in_HSE06": "One Si lies on a 4-fold site of P, with 4 Ga at 2.35 Å.", "relaxation_energy_eV": {"HSE06": 0.15, "DD-r²SCAN": 0.1, "HISS": 0.3}, "phonon_energy_meV": {"HSE06": 26, "DD-r²SCAN": 25, "HISS": 30}, "Huang_Rhys_factor": {"HSE06": 5.4, "DD-r²SCAN": 3.7, "HISS": 9.7}}], "electron_capture": {"reaction": "Si_P(0) + e⁻ → Si_P(-1)", "centre": "neutral", "energy_released_eV": {"HSE06": 2.06, "DD-r²SCAN": 2.11, "HISS": 2.26}, "barrier_rests_on_an_extended_curve_in": "HSE06, DD-r²SCAN and HISS", "barrier_on_the_curves_eV": {"HSE06": "over 2.5", "DD-r²SCAN": "over 2.5"}, "Marcus's_barrier_eV": {"HSE06": "over 2.5", "DD-r²SCAN": "over 2.5", "HISS": "over 2.5"}, "emitted_light_eV": {"HSE06": 1.91, "DD-r²SCAN": 2.0, "HISS": 1.96}, "its_width_at_0_K_eV": {"HSE06": 0.17, "DD-r²SCAN": 0.15, "HISS": 0.24}, "doubts_on_the_cross_section": "In HSE06 the capture releases over three times its relaxation energy, where one vibration gives far too little, and other routes usually take over. The coupling along the line is very weak, as it is where symmetry forbids it, so other vibrations, or a band just past the edge, may carry the capture.", "direct_multiphonon_cross_section_at_300_K_cm²": {"HSE06": "under 1e-24", "DD-r²SCAN": "under 1e-24", "HISS": "under 1e-24"}, "in_HSE06": {"coupling_eV_per_u½Å": 0.0013, "coupling_taken_at": "Si_P(0)", "Sommerfeld_factor_at_300_K": 1.0}}, "hole_capture": {"reaction": "Si_P(-1) + h⁺ → Si_P(0)", "centre": "attractive", "energy_released_eV": {"HSE06": 0.19, "DD-r²SCAN": 0.25, "HISS": 0.28}, "barrier_rests_on_an_extended_curve_in": "HSE06, DD-r²SCAN and HISS", "barrier_on_the_curves_eV": {"HSE06": 0.02, "HISS": 0.01}, "Marcus's_barrier_eV": {"HSE06": 0.01, "DD-r²SCAN": 0.08, "HISS": 0.0}, "absorbed_light_that_frees_the_carrier_eV": {"HSE06": 0.35, "DD-r²SCAN": 0.35, "HISS": 0.58}, "doubts_on_the_cross_section": "A value over 6.4e-14 cm² passes what s-wave scattering allows at 300 K, so it only shows that the capture is very fast.", "direct_multiphonon_cross_section_at_300_K_cm²": {"HSE06": 6.3e-13, "DD-r²SCAN": 5.2e-14, "HISS": 9.7e-13}, "its_range_among_the_hybrids_in_decades": 1.3, "in_HSE06": {"coupling_eV_per_u½Å": 0.068, "coupling_taken_at": "Si_P(0)", "Sommerfeld_factor_at_300_K": 6.8, "coefficient_at_300_K_cm³_per_s": 9.1e-06, "cross_section_cm²": {"150 K": 9.9e-13, "450 K": 4.7e-13}, "its_activation_energy_near_300_K_eV": -0.02}}, "agreement_between_methods": {"the_level_lies": {"in the gap's lower half": "HSE06, DD-r²SCAN and HISS"}, "the_lower_barrier_on_the_curves_is": {"the hole's": "HSE06, DD-r²SCAN and HISS"}, "the_electron's_capture_is": {"inverted": "HSE06, DD-r²SCAN and HISS"}, "the_hole's_capture_is": {"inverted": "HSE06, DD-r²SCAN and HISS"}, "range_of_λ_among_the_hybrids_as_percent_of_its_mean": 105}, "atoms_in_HSE06": {"orbital_that_takes_the_carrier": "By Löwdin's projections at x = 0.5 and one k-point, which can make like atoms differ, it has 15% on Si1 (mostly p) and 8% on Ga4 (mostly p), and 23% on the half of the atoms that is furthest from the defect.", "bonds_and_near_distances_that_change_most_Å_from_0_to_-1": ["Ga4–Si1 2.458 → 2.349", "Ga5–P1 2.374 → 2.343", "Ga6–P2 2.374 → 2.343", "P3–Ga4 2.344 → 2.373", "Ga7–P3 2.366 → 2.343", "Ga3–Si1 2.369 → 2.349"], "columns": "atom | place at x = 0, in Å from the defect's middle | move to x = 1, in Å | moments at x = 0 and 1, in μB | Bader charges likewise", "nearest_atoms": ["Si1 | 0.00 0.00 0.00 | 0.02 0.03 -0.03 | 0.19 0.00 | -0.29 -0.27", "Ga1 | 1.40 -1.34 1.34 | -0.03 0.01 -0.01 | 0.01 0.00 | 0.75 0.73", "Ga2 | -1.33 1.44 1.33 | -0.01 -0.06 0.00 | 0.02 0.00 | 0.75 0.73", "Ga3 | -1.33 -1.33 -1.44 | -0.01 0.00 0.06 | 0.03 0.00 | 0.75 0.73", "Ga4 | 1.39 1.43 -1.43 | -0.02 -0.05 0.05 | 0.10 0.00 | 0.77 0.73", "P1 | 2.74 2.75 -0.01 | 0.02 0.02 -0.03 | 0.05 0.00 | -0.95 -0.97", "P2 | 2.74 0.01 -2.75 | 0.02 0.03 -0.02 | 0.05 0.00 | -0.95 -0.97", "P3 | 0.00 2.77 -2.77 | 0.03 0.00 0.00 | 0.03 0.00 | -0.96 -0.97", "Ga5 | 4.11 4.12 -1.39 | 0.01 0.01 0.01 | 0.01 0.00 | 0.96 0.96", "Ga6 | 4.11 1.39 -4.12 | 0.01 -0.01 -0.01 | 0.01 0.00 | 0.96 0.96", "Ga7 | 1.38 4.13 -4.13 | 0.00 -0.01 0.01 | 0.01 0.00 | 0.96 0.96"]}, "curves_in_HSE06": {"columns": "x | Q in u½Å | the cell's energy in eV above its own minimum, of Si_P(0) | of Si_P(-1). Brackets mark a point that the curve leaves out, as one charge's electrons are changing their state there or before it, and a dash one that wasn't obtained.", "points": ["-5.85 | -7.63 | 2.581 | (4.483)", "-4.28 | -5.58 | 1.392 | 2.869", "-2.84 | -3.71 | 0.609 | 1.628", "-1.49 | -1.95 | 0.162 | 0.732", "0.00 | 0.00 | 0.000 | 0.127", "0.25 | 0.33 | 0.004 | 0.072", "0.50 | 0.65 | 0.015 | 0.033", "0.75 | 0.98 | (0.034) | 0.008", "1.00 | 1.30 | (0.060) | 0.000", "2.03 | 2.65 | (0.243) | 0.152", "3.03 | 3.95 | – | 0.624", "3.97 | 5.18 | – | 1.427", "4.91 | 6.40 | – | 2.632"]}, "host_crystal": {"primitive_cell_Å": ["2.7260 -2.7260 0.0000", "-2.7260 0.0000 -2.7260", "2.7260 2.7260 0.0000"], "supercell_matrix": [[-3, -6, -3], [-3, 0, 3], [-3, 0, -3]], "nearest_image_Å": 16.4, "means_over_directions_in_r²SCAN": {"optical_permittivity": 9.38, "static_permittivity": 11.4, "mean_longitudinal_optical_phonon_meV": 49}, "masses_of_one_band_and_valley_in_HSE06": {"electron": {"density_of_states": 0.38, "harmonic_mean": 0.3}, "hole": {"density_of_states": 0.66, "harmonic_mean": 0.23}}}, "notes_on_the_results": {"notes_with_values_in_HSE06_unless_they_name_another_method": ["In r²SCAN a carrier spread over the cell on relaxing, so there are no values.", "In this host bonds that should be equal can come out slightly unequal. "]}, "run_times": ["HSE06 relaxation and search for lower electronic states in our DFT code, 3 runs (216 atoms): 23 to 37 s each on one H100.", "HSE06 in our DFT code: both charges' relaxations, the points of both curves, and the searches for lower electronic states (216 atoms): 227 s on one H100.", "HSE06 relaxation of the perfect supercell, and band edges in the primitive cell, in our DFT code (216 atoms): 12 s on one H100.", "HSE06 electron–phonon couplings with the band edges in our DFT code (216 atoms): 179 s on one H100.", "DD-r²SCAN in our DFT code: both charges' relaxations, the points of both curves, and the searches for lower electronic states (216 atoms): 282 s on one H100.", "DD-r²SCAN relaxation of the perfect supercell, and band edges in the primitive cell, in our DFT code (216 atoms): 23 s on one H200.", "HISS in our DFT code: both charges' relaxations, the points of both curves, and the searches for lower electronic states (216 atoms): 287 s on one H100.", "HISS relaxation of the perfect supercell, and band edges in the primitive cell, in our DFT code (216 atoms): 26 s on one H100.", "r²SCAN in our DFT code: both charges' relaxations, the points of both curves, and the searches for lower electronic states (216 atoms): 1,625 s on 32 vCPUs (AMD EPYC 9755).", "r²SCAN relaxation of the perfect supercell, and band edges in the primitive cell, in our DFT code (216 atoms): 112 s on 32 vCPUs (Intel Xeon)."]}